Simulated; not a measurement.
{"formula": "Ca2RuGa6", "space_group": "P-3m1", "property": "Mössbauer parameters", "of": {"nucleus": "99Ru"}, "method": {"name": "r²SCAN", "program": "dft", "known_error": "In our tests its isomer shifts missed 11 measured ones by 0.06 mm/s on average, of a range of 1.9."}, "notes": ["The parameters are for atoms at rest. Velocities are for the γ ray of 89.4 keV. The coupling is eQVzz, for the excited level's tabulated quadrupole moment Q of +231 mb (Stone, IAEA, INDC(NDS)-0833, 2021).", "The isomer shift is against Ru metal, from the density at the nucleus by a straight line that is fitted to the measured shifts of 11 sites. Four of those are complex ions, which we calculated in salts of our own choice. We haven't compared this nucleus's calculated couplings with measured ones."], "values": {"sites": {"Ru": {"isomer_shift_mm_per_s": -0.4, "quadrupole_coupling_mm_per_s": -0.12, "Vzz_1e21_V_per_m2": -1.49, "asymmetry": 0, "Vzz_axis": "along c"}}}, "structure": {"cell": {"a": 5.762, "c": 5.834}, "sites": [["Ca", "2d", "1/3", "2/3", 0.1445], ["Ru", "1a", 0, 0, 0], ["Ga", "6i", 0.1711, 0.8289, 0.6753]], "relaxed_in": "r²SCAN", "starting_structure": "a calculated one from the Alexandria database"}, "ground_state": {"method": "r²SCAN", "program": "dft", "energy_above_hull_meV_per_atom": 105, "magnetic_order": "none"}, "notes_on_the_results": {"notes": ["By Löwdin's projections, Ru's d orbitals hold 7.53 electrons, and dxy + dx²−y² − (dxz + dyz)/2 − dz² is −0.02, with z along the axis of Vzz. These counts move charge from anions to cations, so they compare only between sites with like neighbours, and to about 0.03 electron. A positive imbalance makes Vzz more positive, but uneven p orbitals, which aren't counted, often outweigh it."]}, "run_times": {"this_property": ["r²SCAN single point with electric field gradients, 2 runs (9 atoms): 13 s (11×11×11 k-mesh) and 18 s (14×14×14 k-mesh) on 16 vCPUs (Intel Xeon).", "r²SCAN single point (9 atoms, 675 k-points): 41 s on 4 vCPUs (Intel Xeon).", "Together these used 11 vCPU-minutes."]}}